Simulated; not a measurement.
{"formula": "NbSb3(PO4)6", "space_group": "R3", "property": "orbital make-up of the electronic states", "method": {"name": "r²SCAN, with Löwdin's projections of the states", "program": "our DFT code", "known_error": "In our tests on 61 crystals, our DFT code and VASP agreed within 0.05 eV on a centre and 1 point on a share nine times in ten, but another choice of orbitals often changes a share by 10 to 60% of itself, and typically moves a centre by 0.1 eV, or by 0.3 for an early metal's d and 0.7 for a metal's p."}, "notes": ["Our DFT code projects the states on free atoms' orbitals, made orthogonal by Löwdin's method, and our own script averages over energy, so counts and shares are approximate.", "A shell's centre is the mean energy of the middle 80% of its filled states, over all its element's atoms, and its marks are the means around their 10% and 90% points. Its count includes its share of the bonds, so a formally empty shell has one too.", "Energies are from the valence-band top, and states are counted down to −12 eV, or −17 for Sb 5s. A shell may have gaps between its marks, so its centre is a mean and needn't be a level. Weight in a distant band can pull a mark far out, and the centre too.", "The shares of the highest filled and the lowest empty state are means over any states that are degenerate with them. Those within 0.3 eV can differ, since a flatter band nearby can outweigh that state.", "The rest of the states lies in shells that aren't named, such as most elements' outer s, or in no orbital, as between the atoms. Most metals' empty p shells aren't projected on, so their neighbours' counts and shares take in part of that weight.", "These states are calculated without spin–orbit coupling, which would split Sb 5p.", "The remaining notes are on the crystal's structure and ground state.", "The gap in r²SCAN is typically 20 to 30% too narrow, by our tests."], "caution": "Some of these results are doubtful; see the notes after them.", "values": {"filled_shells": {"Nb 4d": {"electrons_per_atom": 2.5, "centre_eV": -6.1, "lower_mark_eV": -9.6, "upper_mark_eV": -3.2}, "Sb 5s": {"electrons_per_atom": 1.0, "centre_eV": -8.19, "lower_mark_eV": -12.7, "upper_mark_eV": -0.1}, "Sb 5p": {"electrons_per_atom": 1.1, "centre_eV": -7.57, "lower_mark_eV": -10.4, "upper_mark_eV": -3.7}, "P 3p": {"electrons_per_atom": 1.0, "centre_eV": -6.67, "lower_mark_eV": -8.9, "upper_mark_eV": -3.7}, "O 2p": {"electrons_per_atom": 4.9, "centre_eV": -4.39, "lower_mark_eV": -8.4, "upper_mark_eV": -2.1}}, "shares_within_0.3_eV_of_the_valence_band_top_percent": {"O 2p": 50, "Sb 5s": 34, "P 3p": 3, "Sb 5p": 2, "Nb 4d": 2, "the rest": 9}, "shares_within_0.3_eV_of_the_conduction_band_bottom_percent": {"Sb 5s": 33, "O 2p": 23, "Nb 4d": 16, "P 3p": 7, "Sb 5p": 1, "the rest": 21}, "shares_of_the_highest_filled_state_percent": {"O 2p": 52, "Sb 5s": 34, "P 3p": 3, "Sb 5p": 2, "the rest": 9}, "shares_of_the_lowest_empty_state_percent": {"Sb 5s": 39, "O 2p": 22, "Nb 4d": 8, "P 3p": 7, "the rest": 25}}, "structure": {"cell": {"a": 8.567, "c": 22.251}, "sites": [["Nb", "3a", 0, 0, -0.0004], ["Sb", "3a", 0, 0, 0.2147], ["Sb", "3a", 0, 0, 0.4988], ["Sb", "3a", 0, 0, 0.7181], ["P", "9b", 0.0528, 0.6769, 0.2777], ["P", "9b", 0.0801, 0.3839, 0.7778], ["O", "9b", 0.0029, 0.1783, 0.7737], ["O", "9b", 0.0306, 0.8177, 0.9551], ["O", "9b", 0.0657, 0.8452, 0.5613], ["O", "9b", 0.0824, 0.8686, 0.2663], ["O", "9b", 0.1583, 0.7005, 0.3369], ["O", "9b", 0.1628, 0.3944, 0.1184], ["O", "9b", 0.1883, 0.4648, 0.7198], ["O", "9b", 0.2131, 0.4462, 0.8322]], "relaxed_in": "r²SCAN", "starting_structure": "a calculated one from the Alexandria database"}, "ground_state": {"method": "r²SCAN", "program": "our DFT code", "energy_above_hull_meV_per_atom": 2, "magnetic_order": "none"}, "notes_on_the_results": {"notes": ["What a shell has below the lowest energy that is counted, as in the 2s bands of N, O and F, is left out, so its count can be short. That limit may run through a band here, so the marks and centres of Sb 5p may depend on it."]}, "run_times": {"this_property": ["Our DFT code, r²SCAN single point with density of states (34 atoms, 4×4×4 k-mesh, 8×8×8 k-mesh for the density of states): 91 s on 16 vCPUs (AMD EPYC)."]}}